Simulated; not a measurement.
{"formula": "BaHoFe2O5", "space_group": "Pmma", "property": "band gap", "method": {"name": "HSE06, without phonons or spin–orbit coupling", "program": "our DFT code", "known_error": "In our tests on 44 magnetic insulators of 3d metals, HSE06 missed the measured gap, mostly an edge of absorption, by 0.7 eV on average, and was usually too wide."}, "notes": ["Whether the gap is direct is judged in the zone of the magnetic cell, which is twice as large as the crystal's primitive cell and folds its bands.", "Real 4f levels can lie within the gap, and absorb light below it.", "The remaining notes are on the crystal's structure and ground state.", "Ho is calculated as trivalent, with its 4f electrons held in the core, so their moment and levels are left out. Its PAW file is pslibrary's, regenerated with an added f projector that was set by agreement with VASP.", "r²SCAN+U can choose the wrong magnetic order, or give one to a crystal that really has none."], "caution": "The crystal's structure or ground state is in some doubt; see the notes after the results.", "values": {"band_gap_eV": 1.96, "gap_type": "indirect", "least_direct_gap_eV": 2.01, "sizes_of_the_largest_moments_within_atomic_spheres_μB": {"Fe": 3.79, "O": 0.14}}, "structure": {"cell": {"a": 8.042, "b": 3.836, "c": 7.548}, "sites": [["Ba", "2a", 0, 0, 0], ["Ho", "2c", 0, 0, 0.5], ["Fe", "2f", 0.25, 0.5, 0.2561], ["Fe", "2f", 0.25, 0.5, 0.7299], ["O", "2e", 0.25, 0, 0.3159], ["O", "2e", 0.25, 0, 0.6758], ["O", "2f", 0.25, 0.5, 0.0052], ["O", "4j", 0.0125, 0.5, 0.3144]], "relaxed_in": "r²SCAN+U (U = 2.5 eV on Fe)", "starting_structure": "a measured one from the Crystallography Open Database"}, "ground_state": {"method": "r²SCAN+U", "program": "our DFT code", "energy_above_hull_meV_per_atom": 14, "band_gap_eV": 1.34, "magnetic_order_without_4f_moments": "antiferromagnetic"}, "notes_on_the_results": {"notes": ["The remaining notes are on the crystal's structure and ground state.", "The lowest calculated mixture of competing phases rests on the fitted energy of Fe, with which that metal's compounds are usually off by 0.1 eV for each of its atoms, and seldom by over 0.3. Alloys and other metal-rich compounds of Fe are left out in r²SCAN+U, and one of them might lower the mixture."]}, "run_times": {"this_property": ["Our DFT code, HSE06 single point with band energies (36 atoms, 3×3×3 k-mesh, bands at 10 k-points, spin-polarised): 19 min on 32 vCPUs (AMD EPYC)."]}}